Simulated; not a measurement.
{"formula": "Sr3Ir2Zn3", "space_group": "Cmcm", "property": "relaxed structure and formation energy", "method": {"name": "r²SCAN", "program": "our DFT code", "known_error": "On alloys and other crystals with few anions or none in our tests, it missed measured formation enthalpies by 0.05 eV per atom and volumes by 1.5% on average. Its competing phases and elements may have used any of our builds. Put on one zero, their energies agreed within 0.13 meV per atom in nine of ten, but about one magnetic run in fifty ended in another state."}, "notes": ["A learned potential took the relaxation's first steps, and DFT finished it. No distortion of lower symmetry was looked for, except any that an order of spins or orbitals brings, so the crystal may be unstable against one.", "The values with spin–orbit coupling rest on a further run, with no atom moved. All the others leave it out. In our tests on six compounds, our DFT code and VASP differed by 0.01 eV per atom on average in the coupling's effect on the formation energy.", "The hull is built from a list of measured and predicted phases of these elements, in the same method. Most of those were relaxed by a learned potential and then loosely by DFT, which in a few left the potential's cell as it was.", "In our tests the cohesive energies of 22 transition metals missed by 0.4 eV per atom on average, and a compound carries its elements' errors in proportion.", "The states at the Fermi level are averaged over about 0.1 eV.", "A label such as Sr1 counts that element's sites, in the structure's order.", "The formation energy is relative to fcc Sr (ferromagnetic in r²SCAN, unlike the real metal; the moments lower that metal by about 8 meV per Sr atom), fcc Ir and hcp Zn.", "Our list of phases has no other structure of this formula, so none was compared."], "values": {"formation_energy_eV_per_atom": -0.355, "energy_above_hull_meV_per_atom": 8, "cohesive_energy_eV_per_atom": 3.36, "band_gap_eV": 0.0, "states_at_fermi_level_per_eV_per_atom": 0.31, "unenhanced_sommerfeld_coefficient_mJ_per_K2_per_mol_of_atoms": 0.73, "density_g_per_cm3": 7.24, "volume_Å3_per_atom": 24.19, "magnetic_order": "none", "formation_energy_with_spin_orbit_eV_per_atom": -0.337, "band_gap_with_spin_orbit_eV": 0.0, "states_at_fermi_level_with_spin_orbit_per_eV_per_atom": 0.31, "dimensions_of_bonding": 3, "is_polar": false, "nearest_neighbours_Å": {"Ir–Zn": 2.51, "Sr–Zn": 3.03}, "neighbours": {"Sr1": "5 Zn (2 at 3.03, 2 at 3.40 and 1 at 3.46 Å), 4 Ir at 3.27 Å and 6 Sr (4 at 3.92 and 2 at 4.02 Å)", "Sr2": "7 Zn at 3.10 to 3.60 Å, 3 Ir (2 at 3.17 and 1 at 3.27 Å) and 4 Sr (1 at 3.63, 2 at 3.92 and 1 at 4.02 Å) [1 more Ir at 3.87 Å]", "Ir": "4 Zn (1 at 2.51, 2 at 2.54 and 1 at 2.59 Å) and 5 Sr (2 at 3.17 and 3 at 3.27 Å)", "Zn1": "2 Ir at 2.51 Å (126° apart) and 7 Sr (2 at 3.03, 4 at 3.39 and 1 at 3.46 Å)", "Zn2": "3 Ir (2 at 2.54 and 1 at 2.59 Å), 2 Zn at 3.02 Å and 6 Sr at 3.10 to 3.60 Å"}, "lowest_mixture_of_other_formulas": [{"formula": "Sr2IrZn", "space_group": "R3m", "share_of_atoms": 0.5, "formation_energy_eV_per_atom": -0.349, "structure_is_from": "OQMD"}, {"formula": "SrIrZn3", "space_group": "P4/nmm", "share_of_atoms": 0.391, "formation_energy_eV_per_atom": -0.379, "structure_is_from": "OQMD"}, {"formula": "Sr3Ir3Zn", "space_group": "Cmcm", "share_of_atoms": 0.109, "formation_energy_eV_per_atom": -0.37, "structure_is_from": "Alexandria"}], "energy_above_that_mixture_meV_per_atom": 8}, "structure": {"cell": {"a": 4.354, "b": 11.152, "c": 15.942}, "sites": [["Sr", "4c", 0, 0.1405, 0.25], ["Sr", "8f", 0, 0.4351, 0.1043], ["Ir", "8f", 0, 0.2715, 0.6097], ["Zn", "4c", 0, 0.8299, 0.25], ["Zn", "8f", 0, 0.1735, 0.0377]], "relaxed_in": "r²SCAN", "before_relaxation": {"source": "a calculated one from the Alexandria database", "space_group": "Cmcm", "cell": {"a": 4.393, "b": 11.207, "c": 16.071}, "sites": [["Sr", "4c", 0, 0.1405, 0.25], ["Sr", "8f", 0, 0.4332, 0.1044], ["Ir", "8f", 0, 0.2729, 0.6101], ["Zn", "4c", 0, 0.8323, 0.25], ["Zn", "8f", 0, 0.1692, 0.0374]]}}, "notes_on_the_results": {"notes": ["The relaxed crystal is itself among the listed phases, one from Alexandria.", "No lower state came from starting with parallel or opposed spins."]}, "run_times": {"relaxation_and_ground_state": ["The learned potential PET-MAD, first guess at the structure, which DFT may not use (16 atoms): 13 s on 4 vCPUs (AMD EPYC).", "Our DFT code, r²SCAN single point, 2 runs (16 atoms): 24 s (24 k-points, spin-polarised) and 24 s (96 k-points, light settings) on 4 vCPUs (AMD EPYC).", "Our DFT code, r²SCAN single point, 9 runs: from 12 s (16 atoms, 96 k-points, spin-polarised, light settings) to 25 s (32 atoms, 48 k-points, spin-polarised, light settings) on 16 vCPUs (AMD EPYC), summing to 2.6 min.", "Our DFT code, r²SCAN relaxation (16 atoms, 120 k-points, 5 steps): 17 s on 16 vCPUs (AMD EPYC).", "Our DFT code, r²SCAN single point with band energies (16 atoms, 120 k-points, bands at 130 k-points): 27 s on 16 vCPUs (AMD EPYC).", "Our DFT code, r²SCAN single point with density of states (16 atoms, 54 k-points, 432-point k-mesh for the density of states): 24 s on 16 vCPUs (AMD EPYC).", "Our DFT code, r²SCAN+SOC single point with density of states (16 atoms, 54 k-points, 432-point k-mesh for the density of states): 66 s on 16 vCPUs (AMD EPYC).", "Together these used 82 vCPU-minutes."]}}